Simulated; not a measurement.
{"formula": "PdPtBr6", "space_group": "P-31m", "property": "orbital make-up of the electronic states", "method": {"name": "r²SCAN+rVV10, with Löwdin's projections of the states", "program": "our DFT code", "known_error": "In our tests on 61 crystals, our DFT code and VASP agreed within 0.05 eV on a centre and 1 point on a share nine times in ten, but another choice of orbitals often changes a share by 10 to 60% of itself, and typically moves a centre by 0.1 eV, or by 0.3 for an early metal's d and 0.7 for a metal's p."}, "notes": ["Our DFT code projects the states on free atoms' orbitals, made orthogonal by Löwdin's method, and our own script averages over energy, so counts and shares are approximate.", "A shell's centre is the mean energy of the middle 80% of its filled states, over all its element's atoms, and its marks are the means around their 10% and 90% points. Its count includes its share of the bonds, so a formally empty shell has one too.", "Energies are from the valence-band top, and states are counted down to −12 eV, or −17 for Br 4p. A shell may have gaps between its marks, so its centre is a mean and needn't be a level. Weight in a distant band can pull a mark far out, and the centre too.", "The shares of the highest filled and the lowest empty state are means over any states that are degenerate with them. Those within 0.3 eV can differ, since a flatter band nearby can outweigh that state.", "The rest of the states lies in shells that aren't named, such as most elements' outer s, or in no orbital, as between the atoms. Most metals' empty p shells aren't projected on, so their neighbours' counts and shares take in part of that weight.", "These states are calculated without spin–orbit coupling, which would split Br 4p and Pt 5d.", "The remaining notes are on the crystal's structure and ground state.", "Without a U, the gap in r²SCAN+rVV10 of a compound with moments on an open d shell can be several times too narrow.", "r²SCAN+rVV10 can choose the wrong magnetic order, or give one to a crystal that really has none."], "structure": {"cell": {"a": 6.385, "c": 6.415}, "sites": [["Pd", "1a", 0, 0, 0], ["Pt", "1b", 0, 0, 0.5], ["Br", "6k", 0.3134, 0, 0.2689]], "relaxed_in": "r²SCAN+rVV10", "starting_structure": "a calculated one from the Alexandria database"}, "values": {"filled_shells": {"Pd 4d": {"electrons_per_atom": 8.8, "centre_eV": -2.5, "lower_mark_eV": -4.5, "upper_mark_eV": -0.7}, "Pt 5d": {"electrons_per_atom": 8.3, "centre_eV": -4.21, "lower_mark_eV": -5.5, "upper_mark_eV": -1.4}, "Br 4p": {"electrons_per_atom": 5.2, "centre_eV": -2.69, "lower_mark_eV": -5.3, "upper_mark_eV": -0.8}}, "shares_within_0.3_eV_of_the_valence_band_top_percent": {"Br 4p": 66, "Pd 4d": 30, "Pt 5d": 2, "the rest": 2}, "shares_within_0.3_eV_of_the_conduction_band_bottom_percent": {"Br 4p": 57, "Pt 5d": 23, "Pd 4d": 17, "the rest": 3}, "shares_of_the_highest_filled_state_percent": {"Br 4p": 68, "Pd 4d": 27, "Pt 5d": 4, "the rest": 1}, "shares_of_the_lowest_empty_state_percent": {"Br 4p": 58, "Pt 5d": 25, "Pd 4d": 15, "the rest": 3}}, "ground_state": {"method": "r²SCAN+rVV10", "program": "our DFT code", "energy_above_hull_meV_per_atom": 37, "magnetic_order": "antiferromagnetic"}, "notes_on_the_results": {"notes": ["The remaining notes are on the crystal's structure and ground state.", "The crystal's relaxation began in space group C2/m with 8 atoms in the primitive cell, and ended within 0.03 Å of the higher symmetry of space group P-31m."]}, "run_times": {"this_property": ["Our DFT code, r²SCAN+rVV10 single point with density of states (16 atoms, 108 k-points, 500-point k-mesh for the density of states, spin-polarised): 71 s on 16 vCPUs (Intel Xeon)."]}}